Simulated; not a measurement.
{"formula": "MgRh4Zn2Sn", "space_group": "R-3m", "property": "relaxed structure and formation energy", "method": {"name": "r²SCAN", "program": "dft", "known_error": "On alloys and other crystals with few anions or none in our tests, it missed measured formation enthalpies by 0.05 eV per atom and volumes by 1.5% on average. Its competing phases and elements may have used any of our builds. Put on one zero, their energies agreed within 0.13 meV per atom in nine of ten, but about one magnetic run in fifty ended in another state."}, "notes": ["A learned potential took the relaxation's first steps, and DFT finished it. No distortion of lower symmetry was looked for, except any that an order of spins or orbitals brings, so the crystal may be unstable against one.", "The values with spin–orbit coupling rest on a further run, with no atom moved. All the others leave it out.", "The hull is built from a list of measured and predicted phases of these elements, in the same method. Most of those were relaxed by a learned potential and then loosely by DFT, which in a few left the potential's cell as it was.", "In our tests the cohesive energies of 22 transition metals missed by 0.4 eV per atom on average, and a compound carries its elements' errors in proportion.", "The states at the Fermi level are averaged over about 0.1 eV.", "A label such as Rh1 counts that element's sites, in the structure's order.", "Our list of phases has no other structure of this formula, so none was compared.", "r²SCAN puts grey tin, the reference for Sn, about 0.1 eV per atom too far below white tin, the metal (against the real difference in Mehl et al., arXiv:2010.07168). So a metal's formation energy can be about 0.1 eV too high for each Sn atom, as our fit to measured intermetallics also finds, with a wide scatter. That changes its energy above the hull only where elemental Sn is a competing phase."], "values": {"formation_energy_eV_per_atom": -0.557, "energy_above_hull_meV_per_atom": 11, "cohesive_energy_eV_per_atom": 4.27, "band_gap_eV": 0.0, "states_at_fermi_level_per_eV_per_atom": 0.3, "unenhanced_sommerfeld_coefficient_mJ_per_K2_per_mol_of_atoms": 0.7, "density_g_per_cm3": 9.85, "volume_Å3_per_atom": 14.45, "magnetic_order": "none", "formation_energy_with_spin_orbit_eV_per_atom": -0.554, "band_gap_with_spin_orbit_eV": 0.0, "states_at_fermi_level_with_spin_orbit_per_eV_per_atom": 0.3, "dimensions_of_bonding": 3, "is_polar": false, "nearest_neighbours_Å": {"Rh–Zn": 2.58, "Rh–Sn": 2.63, "Mg–Rh": 2.67}, "neighbours": {"Mg": "8 Rh (6 at 2.67 and 2 at 2.68 Å) and 6 Zn at 3.01 Å", "Rh1": "3 Sn at 2.65 Å, 1 Mg at 2.68 Å, 4 Zn (3 at 2.70 and 1 at 2.75 Å) and 6 Rh (3 at 3.04 and 3 at 3.06 Å)", "Rh2": "4 Zn (1 at 2.58 and 3 at 2.61 Å), 1 Sn at 2.63 Å, 3 Mg at 2.67 Å and 6 Rh (3 at 3.06 and 3 at 3.10 Å)", "Zn": "8 Rh at 2.58 to 2.75 Å, 3 Mg at 3.01 Å and 3 Sn at 3.13 Å", "Sn": "8 Rh (2 at 2.63 and 6 at 2.65 Å) and 6 Zn at 3.13 Å"}, "lowest_mixture_of_other_formulas": [{"formula": "Mg2Rh3Sn", "space_group": "P-3m1", "share_of_atoms": 0.375, "formation_energy_eV_per_atom": -0.664, "structure_is_from": "OQMD"}, {"formula": "Rh6Zn5Sn", "space_group": "Cmmm", "share_of_atoms": 0.375, "formation_energy_eV_per_atom": -0.501, "structure_is_from": "Alexandria"}, {"formula": "Rh4Zn3Sn", "space_group": "P4/mmm", "share_of_atoms": 0.25, "formation_energy_eV_per_atom": -0.525, "structure_is_from": "OQMD"}], "energy_above_that_mixture_meV_per_atom": 11}, "structure": {"cell": {"a": 4.337, "c": 21.281}, "sites": [["Mg", "3a", 0, 0, 0], ["Rh", "6c", 0, 0, 0.126], ["Rh", "6c", 0, 0, 0.3765], ["Zn", "6c", 0, 0, 0.255], ["Sn", "3b", 0, 0, 0.5]], "relaxed_in": "r²SCAN", "before_relaxation": {"source": "a calculated one from the Alexandria database", "space_group": "R-3m", "cell": {"a": 4.381, "c": 21.543}, "sites": [["Mg", "3a", 0, 0, 0], ["Rh", "6c", 0, 0, 0.1259], ["Rh", "6c", 0, 0, 0.3765], ["Zn", "6c", 0, 0, 0.2551], ["Sn", "3b", 0, 0, 0.5]]}}, "notes_on_the_results": {"notes": ["The formation energy is relative to hcp Mg, fcc Rh, hcp Zn and grey Sn.", "No lower state came from starting with parallel spins."]}, "run_times": {"relaxation_and_ground_state": ["The learned potential PET-MAD, first guess at the structure, which DFT may not use (8 atoms): 12 s on 4 vCPUs (AMD EPYC).", "r²SCAN single point, 5 runs (8 atoms): from 8 s (256 k-points, light settings) to 20 s (864 k-points) on 4 vCPUs (AMD EPYC), summing to 60 s.", "r²SCAN relaxation (8 atoms, 392 k-points, 5 steps): 7 s on 16 vCPUs (AMD EPYC).", "r²SCAN single point with band energies (8 atoms, 500 k-points, bands at 213 k-points): 10 s on 16 vCPUs (AMD EPYC).", "r²SCAN single point with density of states (8 atoms, 196 k-points, 1,568-point k-mesh for the density of states): 14 s on 4 vCPUs (AMD EPYC).", "r²SCAN+SOC single point with density of states (8 atoms, 196 k-points, 1,568-point k-mesh for the density of states): 21 s on 16 vCPUs (AMD EPYC).", "Together these used 16 vCPU-minutes."]}}